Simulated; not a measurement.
{"material": "amorphous SiO₂/largely crystalline HfO₂ with an oxide layer of 50% Mg and 50% W", "family": "dipole layers between amorphous silica and largely crystalline hafnia", "design": {"dopant": "Mg", "codopant": "W", "share": 50}, "added_cations_1e14_per_cm2": {"Mg": 3.63, "W": 3.63}, "method": "Learned potentials made this structure. NEP89 quenched the two films, and PET-MAD relaxed them, and then, with every mass set to 25 u, melted the middle of the stack at 5000 K, held it at 3200 K for 4.5 ps, cooled it to 1400 K in 9 ps and then to 100 K, and relaxed it. r²SCAN at 500 eV (PAW, Γ point, dipole correction) then relaxed it for up to 12 steps, towards 0.12 eV/Å. Atoms tagged 0 stayed where the potentials put them, and those tagged 2 moved as one body. The undoped stacks' and crystalline oxides' values were calculated beforehand in the DFT code, with the same PAW files. A threshold shift is the vacuum step of a blank, which is the same stack with a layer of HfO₂, less this stack's.", "check_against_measurements": "This method missed its check: for six elements, differences between mean shifts were 0.32 V off, where 0.25 was allowed and predicting no change gives 0.44. That supports a large change's direction, and not its size. The other quantities are unchecked. No measured shift was compared for W.", "limits": "There is no silicon channel, gate metal or fixed charge, and the layer was put at the interface by hand. The potentials have no explicit long-range electrostatics. PET-MAD's energies favour large dipoles more than r²SCAN's do, so it probably exaggerates differences between layers. The slab's free faces can set its gap. The melt's height is fixed by an assumed volume for each oxide, which the added thickness mostly repeats.", "note": "This is one small glass. Its step scatters from glass to glass by 0.6 to 1.2 V, depending on the layer, so only the mean of many is a prediction. A state's shares are as the DFT code divides it among the atoms, and another division would give other shares.", "zero_of_the_shifts": "The blank only adds HfO₂ to HfO₂, which should shift nothing, yet its vacuum step lies 0.26 ± 0.05 V from that of the stack with no layer, for an unknown cause. So the zero of these shifts is unsure by about that much, and those from the blank were mostly more negative than the measured ones. This layer's mean shift is negative from the blank and positive from the stack with no layer, so the calculation doesn't show which way it moves a threshold.", "threshold_shift_of_all_cells_V": {"mean": -0.218, "standard_error": 0.084, "cells": 128, "mean_from_the_stack_with_no_layer": 0.047}, "r2SCAN": {"vacuum_step_hafnia_less_silica_eV": -2.26, "slab_gap_eV": 2.131, "highest_filled_state_shares": {"O": 0.94, "Si": 0.05, "Hf": 0.0, "Mg": 0.01, "W": 0.0}, "lowest_empty_state_shares": {"O": 0.37, "Si": 0.0, "Hf": 0.16, "Mg": 0.01, "W": 0.46}, "threshold_shift_V": 0.652, "largest_force_left_eV_per_angstrom": 0.528, "dopants": {"Mg": {"effective_coordination_number": 4.25, "oxygen_bond_angstrom": 2.013, "share_of_its_oxygens_on_Si": 0.53, "share_of_its_oxygens_on_Hf": 0.2}, "W": {"effective_coordination_number": 4.41, "oxygen_bond_angstrom": 1.836, "share_of_its_oxygens_on_Si": 0.2, "share_of_its_oxygens_on_Hf": 0.5}}, "Si_O_Si_bridges": 43, "oxygens_on_one_Si": 10, "O_O_bonds": 0}, "structure_from_the_learned_potentials": {"cell_angstrom": [10.5, 10.5, 29.0], "elements": "O O O Si O Si O Si O O O Si Si O Si O Si O O Si O O O Si Si O O O Si Si O Si O Si O Si O Si O Si O O Si O Si O O O O Si O O O O O O O O O O Si O Si O Si O O O O O Si O Hf Hf O Hf O O O O O O Hf O Hf Hf O Hf O Hf O O O O O Hf Hf Hf O O Hf O Hf O O O O Hf Hf O O O Hf O O O Hf O O Hf O O O Hf O O O O O O Hf O Hf O O O Hf O O Hf O O Hf O Mg O O O O O O Mg O W W O O O O W O O O W Mg O Mg O", "tags": "111010011010001111101001000000111001010101100100101101010011110010001110222112122122121111221112111212121121212122121122212221212111212212121221111111111111111111111111", "positions_angstrom": [[2.669, 5.821, 9.873], [4.077, 3.666, 19.148], [4.412, 0.661, 9.731], [3.048, 6.274, 8.365], [6.072, 6.194, 9.959], [3.704, 4.766, 5.899], [3.866, 1.414, 7.41], [4.693, 9.876, 13.971], [0.818, 9.138, 12.46], [5.513, 8.206, 5.285], [9.999, 5.856, 11.262], [8.765, 9.824, 6.217], [5.03, 0.634, 8.226], [2.208, 0.648, 5.461], [2.061, 9.32, 11.41], [5.29, 9.85, 12.454], [5.665, 7.406, 8.932], [7.658, 9.922, 11.384], [8.406, 1.446, 9.788], [8.962, 6.721, 6.408], [2.876, 7.907, 11.542], [8.94, 5.704, 7.688], [10.147, 10.12, 5.373], [2.94, 6.276, 11.419], [7.987, 1.631, 8.204], [7.657, 6.452, 5.438], [0.04, 3.918, 8.845], [5.44, 9.821, 7.335], [5.764, 9.775, 5.728], [8.961, 4.293, 8.485], [2.758, 0.264, 11.668], [6.298, 9.078, 11.419], [0.464, 1.294, 9.011], [3.611, 1.467, 5.809], [2.461, 5.691, 5.296], [5.976, 6.167, 11.597], [8.666, 0.412, 7.407], [9.435, 4.406, 11.171], [1.766, 6.825, 7.543], [0.587, 10.172, 8.968], [6.324, 6.992, 7.482], [8.314, 4.294, 9.971], [3.487, 1.523, 10.831], [6.371, 1.542, 8.277], [6.106, 6.777, 5.876], [9.844, 0.635, 11.956], [8.414, 3.063, 7.555], [5.112, 5.533, 5.473], [1.683, 9.403, 9.847], [1.471, 6.856, 5.934], [5.962, 8.76, 9.827], [9.679, 9.686, 9.645], [4.819, 0.511, 5.133], [4.43, 5.81, 11.917], [8.879, 8.308, 6.813], [6.817, 5.144, 12.49], [3.632, 4.993, 7.52], [3.628, 3.132, 5.487], [2.041, 5.44, 12.45], [0.06, 3.151, 11.088], [8.907, 0.179, 10.697], [6.451, 7.626, 12.116], [1.202, 9.896, 5.879], [1.726, 8.403, 5.4], [8.005, 4.922, 13.576], [1.096, 9.805, 7.484], [4.09, 7.516, 8.563], [7.354, 10.024, 5.4], [8.902, 3.831, 12.679], [2.378, 2.504, 10.01], [0.817, 2.725, 9.682], [10.402, 6.494, 5.667], [4.107, 9.389, 23.433], [9.364, 9.384, 23.445], [5.254, 0.636, 23.867], [3.856, 9.361, 19.634], [3.952, 6.971, 19.491], [0.327, 2.384, 22.049], [1.39, 7.679, 20.291], [5.579, 5.888, 22.048], [5.25, 4.139, 23.862], [1.158, 7.28, 14.443], [4.103, 5.886, 23.433], [8.11, 2.384, 21.862], [7.606, 9.439, 19.487], [1.445, 0.636, 22.331], [9.198, 4.048, 20.207], [2.466, 1.793, 15.104], [7.226, 7.32, 16.093], [8.948, 6.008, 19.855], [0.33, 9.386, 22.05], [8.105, 5.888, 21.862], [5.558, 9.218, 18.58], [7.426, 4.337, 14.978], [0.17, 5.745, 18.887], [1.439, 7.635, 22.327], [5.666, 2.337, 19.534], [2.505, 2.351, 19.232], [3.289, 5.873, 15.574], [2.813, 0.641, 23.806], [0.431, 9.437, 19.7], [0.007, 7.63, 23.86], [3.722, 4.19, 16.761], [5.249, 7.636, 23.864], [0.562, 2.697, 18.524], [5.391, 5.195, 17.43], [8.068, 0.636, 23.824], [5.68, 5.882, 19.376], [4.104, 2.386, 23.435], [6.795, 7.478, 20.203], [2.852, 5.882, 21.844], [7.606, 5.741, 18.426], [1.441, 4.134, 22.328], [2.858, 9.397, 21.845], [1.888, 7.945, 16.899], [5.585, 9.389, 22.054], [2.132, 5.891, 19.608], [7.69, 9.52, 17.504], [2.81, 4.137, 23.801], [9.361, 2.382, 23.445], [0.324, 5.883, 22.045], [9.0, 6.152, 13.826], [8.064, 7.637, 23.819], [6.695, 4.137, 22.344], [0.006, 4.133, 23.863], [9.323, 8.152, 19.566], [2.857, 2.384, 21.844], [6.722, 0.683, 20.227], [2.81, 7.638, 23.796], [9.296, 0.286, 19.538], [7.224, 4.283, 16.942], [5.994, 9.668, 15.051], [9.359, 5.882, 23.444], [0.975, 3.479, 15.924], [8.063, 4.135, 23.818], [8.113, 9.394, 21.863], [9.876, 2.235, 20.036], [0.011, 0.633, 23.865], [4.618, 7.975, 16.62], [6.699, 0.637, 22.348], [6.405, 2.653, 17.747], [5.584, 2.386, 22.055], [6.694, 7.637, 22.345], [1.715, 4.049, 20.312], [3.187, 3.752, 12.954], [1.327, 10.431, 14.886], [9.348, 9.02, 14.572], [1.669, 2.491, 13.488], [9.643, 1.245, 14.327], [2.199, 9.624, 18.749], [9.065, 3.65, 17.406], [0.314, 6.396, 12.894], [4.054, 0.944, 19.652], [2.632, 7.519, 15.405], [0.219, 4.43, 17.198], [3.989, 0.7, 14.476], [1.163, 0.876, 20.287], [3.756, 3.402, 14.961], [3.683, 8.617, 14.251], [6.229, 8.698, 16.583], [6.355, 4.166, 20.256], [2.94, 2.273, 17.227], [2.13, 4.966, 17.762], [10.389, 10.215, 13.825], [10.323, 2.423, 12.903], [10.115, 5.851, 16.352], [9.144, 7.258, 15.374], [4.19, 2.526, 11.815]]}, "structure_after_r2SCAN": {"cell_angstrom": [10.5, 10.5, 29.0], "elements": "O O O Si O Si O Si O O O Si Si O Si O Si O O Si O O O Si Si O O O Si Si O Si O Si O Si O Si O Si O O Si O Si O O O O Si O O O O O O O O O O Si O Si O Si O O O O O Si O Hf Hf O Hf O O O O O O Hf O Hf Hf O Hf O Hf O O O O O Hf Hf Hf O O Hf O Hf O O O O Hf Hf O O O Hf O O O Hf O O Hf O O O Hf O O O O O O Hf O Hf O O O Hf O O Hf O O Hf O Mg O O O O O O Mg O W W O O O O W O O O W Mg O Mg O", "tags": "111010011010001111101001000000111001010101100100101101010011110010001110222112122122121111221112111212121121212122121122212221212111212212121221111111111111111111111111", "positions_angstrom": [[2.678, 5.806, 9.868], [4.205, 3.927, 18.801], [4.394, 0.608, 9.717], [3.048, 6.274, 8.365], [6.057, 6.199, 9.915], [3.704, 4.766, 5.899], [3.866, 1.414, 7.41], [4.72, 9.884, 13.784], [0.862, 8.959, 12.442], [5.513, 8.206, 5.285], [10.13, 5.907, 11.178], [8.765, 9.824, 6.217], [5.03, 0.634, 8.226], [2.208, 0.648, 5.461], [2.084, 9.278, 11.372], [5.245, 9.893, 12.254], [5.668, 7.416, 8.9], [7.712, 9.881, 11.4], [8.409, 1.429, 9.792], [8.962, 6.721, 6.408], [2.995, 7.926, 11.461], [8.94, 5.704, 7.688], [10.147, 10.12, 5.373], [2.976, 6.293, 11.393], [7.987, 1.631, 8.204], [7.657, 6.452, 5.438], [0.04, 3.918, 8.845], [5.44, 9.821, 7.335], [5.764, 9.775, 5.728], [8.961, 4.293, 8.485], [2.714, 0.248, 11.648], [6.324, 9.081, 11.338], [0.454, 1.275, 9.022], [3.611, 1.467, 5.809], [2.461, 5.691, 5.296], [5.977, 6.168, 11.537], [8.666, 0.412, 7.407], [9.553, 4.465, 11.122], [1.766, 6.825, 7.543], [0.579, 10.153, 8.956], [6.324, 6.992, 7.482], [8.362, 4.322, 9.988], [3.484, 1.494, 10.798], [6.371, 1.542, 8.277], [6.106, 6.777, 5.876], [9.939, 0.571, 11.903], [8.414, 3.063, 7.555], [5.112, 5.533, 5.473], [1.664, 9.364, 9.829], [1.471, 6.856, 5.934], [6.036, 8.774, 9.751], [9.669, 9.654, 9.612], [4.819, 0.511, 5.133], [4.449, 5.754, 11.886], [8.879, 8.308, 6.813], [6.896, 5.172, 12.361], [3.632, 4.993, 7.52], [3.628, 3.132, 5.487], [2.057, 5.551, 12.466], [0.108, 3.15, 11.07], [8.931, 0.155, 10.672], [6.386, 7.641, 12.077], [1.202, 9.896, 5.879], [1.726, 8.403, 5.4], [8.086, 5.042, 13.444], [1.096, 9.805, 7.484], [4.09, 7.516, 8.563], [7.354, 10.024, 5.4], [9.021, 3.931, 12.649], [2.396, 2.482, 9.963], [0.833, 2.712, 9.657], [10.402, 6.494, 5.667], [4.228, 9.718, 22.987], [9.485, 9.714, 22.999], [5.374, 0.966, 23.421], [3.984, 9.604, 19.188], [4.163, 7.363, 19.178], [0.448, 2.714, 21.602], [1.499, 7.956, 19.831], [5.7, 6.217, 21.602], [5.371, 4.468, 23.416], [1.308, 7.224, 14.669], [4.224, 6.215, 22.986], [8.23, 2.714, 21.416], [7.771, 9.751, 19.077], [1.566, 0.966, 21.884], [9.572, 4.457, 20.104], [2.555, 1.804, 14.958], [7.283, 7.384, 15.936], [9.289, 6.354, 19.529], [0.451, 9.715, 21.604], [8.226, 6.217, 21.415], [5.722, 9.621, 18.149], [7.459, 4.482, 14.825], [0.33, 5.992, 18.329], [1.56, 7.964, 21.88], [5.76, 2.6, 19.108], [2.632, 2.64, 19.018], [3.691, 5.91, 15.258], [2.934, 0.97, 23.36], [0.581, 9.766, 19.259], [0.128, 7.96, 23.414], [4.072, 4.158, 16.52], [5.37, 7.966, 23.417], [0.736, 2.908, 18.262], [5.606, 5.5, 17.214], [8.189, 0.966, 23.377], [5.882, 6.215, 19.08], [4.225, 2.715, 22.989], [6.89, 7.906, 19.808], [2.973, 6.212, 21.397], [7.838, 6.043, 18.266], [1.562, 4.464, 21.882], [2.979, 9.726, 21.399], [2.358, 7.445, 17.122], [5.706, 9.718, 21.607], [2.303, 6.285, 18.929], [7.888, 9.673, 17.086], [2.931, 4.467, 23.355], [9.482, 2.711, 22.999], [0.446, 6.212, 21.599], [9.037, 6.32, 13.655], [8.185, 7.966, 23.372], [6.816, 4.466, 21.898], [0.127, 4.462, 23.416], [9.488, 8.456, 19.184], [2.978, 2.713, 21.398], [6.936, 1.046, 19.776], [2.931, 7.968, 23.349], [9.436, 0.544, 19.068], [7.488, 4.595, 16.766], [6.131, 9.689, 14.702], [9.48, 6.212, 22.998], [0.726, 3.3, 15.65], [8.184, 4.465, 23.372], [8.234, 9.723, 21.416], [9.751, 2.6, 19.561], [0.132, 0.963, 23.419], [4.711, 8.184, 16.394], [6.82, 0.967, 21.901], [6.238, 2.997, 17.24], [5.705, 2.716, 21.608], [6.815, 7.967, 21.899], [1.942, 4.479, 19.856], [3.225, 3.791, 12.804], [1.395, 10.448, 14.779], [9.466, 8.988, 14.54], [1.739, 2.481, 13.356], [9.648, 1.208, 14.262], [2.339, 9.896, 18.259], [9.056, 3.516, 17.684], [0.385, 6.663, 12.785], [4.197, 1.204, 19.369], [2.913, 7.47, 15.412], [0.284, 4.329, 16.975], [4.06, 0.681, 14.387], [1.272, 1.144, 19.879], [3.825, 3.41, 14.745], [3.718, 8.617, 14.103], [6.368, 8.858, 16.303], [6.538, 4.395, 19.825], [3.079, 2.356, 17.011], [2.182, 4.858, 17.208], [10.434, 10.21, 13.748], [10.356, 2.46, 12.889], [9.593, 5.451, 16.172], [9.207, 7.218, 15.311], [4.218, 2.494, 11.755]]}, "run_times": ["melt and quench of 2 cells with the learned potential PET-MAD, 64 runs (168 atoms): 2,163 to 6,279 s each on 4 vCPUs (AMD EPYC, Intel Xeon).", "r²SCAN relaxation, 128 runs (168 atoms): 108 to 1,215 s each on 16 vCPUs (AMD EPYC, Intel Xeon).", "HSE06 single point, 4 runs (168 atoms): 489 to 774 s each on 16 vCPUs (AMD EPYC)."]}